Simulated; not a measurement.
{"formula": "C18H30N4S2", "space_group": "P-1", "property": "electric field gradients and quadrupole couplings", "method": {"name": "r²SCAN+rVV10", "program": "dft", "known_error": "In our tests on 74 crystals, 83 quadrupole couplings of various elements lay typically 10% from the measured ones, and within 25% four times in five, though small ones can be far off."}, "notes": ["The gradients are for atoms at rest. Vzz is the tensor's principal value of largest size. A coupling is the size of eQVzz/h, for the isotope's tabulated quadrupole moment Q (Stone, IAEA, INDC(NDS)-0833, 2021). A site's number counts its element's sites in the structure's order.", "Our tests had no ²H, and no ¹⁴N in a molecule. Where water or a CH₃, NH₃ or NH₄ group turns, a measured coupling is an average, and can be far smaller.", "The remaining notes are on the crystal's structure and ground state.", "In a crystal of molecules, the gap in r²SCAN+rVV10 was typically 35 to 45% narrower than by G₀W₀ in our tests."], "structure": {"cell": {"a": 6.224, "b": 9.089, "c": 9.155, "alpha": 82.51, "beta": 75.27, "gamma": 76.26}, "sites": [["C", "2i", 0.0197, 0.2044, 0.1052], ["C", "2i", 0.0414, 0.573, 0.4938], ["C", "2i", 0.2343, 0.7247, 0.8666], ["C", "2i", 0.2714, 0.5514, 0.8961], ["C", "2i", 0.2596, 0.8426, 0.5903], ["C", "2i", 0.3389, 0.7871, 0.9738], ["C", "2i", 0.3503, 0.7616, 0.7055], ["C", "2i", 0.374, 0.2436, 0.4918], ["C", "2i", 0.42, 0.9039, 0.313], ["H", "2i", 0.0204, 0.6129, 0.6047], ["H", "2i", 0.0481, 0.0808, 0.1249], ["H", "2i", 0.1023, 0.2468, 0.1783], ["H", "2i", 0.1026, 0.2317, -0.0124], ["H", "2i", 0.0889, 0.8991, 0.5841], ["H", "2i", 0.2197, 0.5579, 0.4334], ["H", "2i", 0.1992, 0.5202, 1.0149], ["H", "2i", 0.1911, 0.5036, 0.8256], ["H", "2i", 0.2593, 0.7567, 0.0913], ["H", "2i", 0.3118, 0.9109, 0.9575], ["H", "2i", 0.2525, 0.9024, 0.2978], ["H", "2i", 0.4528, 0.5004, 0.8701], ["H", "2i", 0.4515, 0.1643, 0.7709], ["H", "2i", 0.4442, 1.0204, 0.2967], ["H", "2i", 0.5212, 0.74, 0.9544], ["N", "2i", 0.4191, 0.291, 0.347], ["N", "2i", 0.4367, 0.8371, 0.4634], ["S", "2i", 0.107, 0.2762, 0.618]], "relaxed_in": "r²SCAN+rVV10", "starting_structure": "a measured one from the Crystallography Open Database"}, "values": {"sites": {"C1": {"Vzz_1e21_V_per_m2": 0.44, "asymmetry": 0.39}, "C2": {"Vzz_1e21_V_per_m2": 3.04, "asymmetry": 0.39}, "C3": {"Vzz_1e21_V_per_m2": 0.29, "asymmetry": 0.55}, "C4": {"Vzz_1e21_V_per_m2": 0.67, "asymmetry": 0.42}, "C5": {"Vzz_1e21_V_per_m2": 2.22, "asymmetry": 0.8}, "C6": {"Vzz_1e21_V_per_m2": 0.57, "asymmetry": 0.69}, "C7": {"Vzz_1e21_V_per_m2": -1.78, "asymmetry": 0.31}, "C8": {"Vzz_1e21_V_per_m2": 1.21, "asymmetry": 0.49}, "C9": {"Vzz_1e21_V_per_m2": 3.48, "asymmetry": 0.08}, "H1": {"Vzz_1e21_V_per_m2": 2.77, "asymmetry": 0.06, "isotope": "2H", "quadrupole_coupling_size_MHz": 0.191, "highest_NQR_line_MHz": 0.146}, "H2": {"Vzz_1e21_V_per_m2": 2.79, "asymmetry": 0.02, "isotope": "2H", "quadrupole_coupling_size_MHz": 0.193, "highest_NQR_line_MHz": 0.146}, "H3": {"Vzz_1e21_V_per_m2": 2.72, "asymmetry": 0.02, "isotope": "2H", "quadrupole_coupling_size_MHz": 0.188, "highest_NQR_line_MHz": 0.142}, "H4": {"Vzz_1e21_V_per_m2": 2.79, "asymmetry": 0.03, "isotope": "2H", "quadrupole_coupling_size_MHz": 0.193, "highest_NQR_line_MHz": 0.146}, "H5": {"Vzz_1e21_V_per_m2": 3.03, "asymmetry": 0.12, "isotope": "2H", "quadrupole_coupling_size_MHz": 0.209, "highest_NQR_line_MHz": 0.163}, "H6": {"Vzz_1e21_V_per_m2": 2.72, "asymmetry": 0.06, "isotope": "2H", "quadrupole_coupling_size_MHz": 0.188, "highest_NQR_line_MHz": 0.144}, "H7": {"Vzz_1e21_V_per_m2": 2.78, "asymmetry": 0.03, "isotope": "2H", "quadrupole_coupling_size_MHz": 0.192, "highest_NQR_line_MHz": 0.146}, "H8": {"Vzz_1e21_V_per_m2": 2.77, "asymmetry": 0.03, "isotope": "2H", "quadrupole_coupling_size_MHz": 0.191, "highest_NQR_line_MHz": 0.145}, "H9": {"Vzz_1e21_V_per_m2": 2.8, "asymmetry": 0.03, "isotope": "2H", "quadrupole_coupling_size_MHz": 0.194, "highest_NQR_line_MHz": 0.147}, "H10": {"Vzz_1e21_V_per_m2": 2.8, "asymmetry": 0.02, "isotope": "2H", "quadrupole_coupling_size_MHz": 0.193, "highest_NQR_line_MHz": 0.146}, "H11": {"Vzz_1e21_V_per_m2": 2.74, "asymmetry": 0.07, "isotope": "2H", "quadrupole_coupling_size_MHz": 0.189, "highest_NQR_line_MHz": 0.145}, "H12": {"Vzz_1e21_V_per_m2": 2.82, "asymmetry": 0.02, "isotope": "2H", "quadrupole_coupling_size_MHz": 0.195, "highest_NQR_line_MHz": 0.147}, "H13": {"Vzz_1e21_V_per_m2": 2.74, "asymmetry": 0.08, "isotope": "2H", "quadrupole_coupling_size_MHz": 0.189, "highest_NQR_line_MHz": 0.146}, "H14": {"Vzz_1e21_V_per_m2": 2.68, "asymmetry": 0.08, "isotope": "2H", "quadrupole_coupling_size_MHz": 0.186, "highest_NQR_line_MHz": 0.143}, "H15": {"Vzz_1e21_V_per_m2": 2.81, "asymmetry": 0.02, "isotope": "2H", "quadrupole_coupling_size_MHz": 0.194, "highest_NQR_line_MHz": 0.147}, "N1": {"Vzz_1e21_V_per_m2": -7.33, "asymmetry": 0.36, "Vzz_axis": "at 52° to its shortest bond (to C)", "isotope": "14N", "quadrupole_coupling_size_MHz": 3.62, "highest_NQR_line_MHz": 3.04}, "N2": {"Vzz_1e21_V_per_m2": -6.34, "asymmetry": 0.12, "Vzz_axis": "at 89° to its shortest bond (to C)", "isotope": "14N", "quadrupole_coupling_size_MHz": 3.13, "highest_NQR_line_MHz": 2.44}, "S": {"Vzz_1e21_V_per_m2": -23.7, "asymmetry": 0.75, "isotope": "33S", "quadrupole_coupling_size_MHz": 39.7, "highest_NQR_line_MHz": 21.6}}}, "ground_state": {"method": "r²SCAN+rVV10", "program": "dft", "energy_above_hull_meV_per_atom": 133, "magnetic_order": "none"}, "notes_on_the_results": {"notes": ["By Löwdin's projections, N1's p orbital along the axis of Vzz holds 1.57 electrons, and the two across it 1.19 each on average; N2's p orbital along the axis of Vzz holds 1.50 electrons, and the two across it 1.19 each on average. These counts move charge from anions to cations, so they compare only between sites with like neighbours, and to about 0.03 electron. In our tests such counts followed large changes of a gradient, but not always those of about 10%.", "The remaining notes are on the crystal's structure and ground state.", "Its volume ends 8% smaller than in the measured structure from which it began. The calculation leaves out thermal and zero-point expansion."]}, "run_times": {"this_property": ["r²SCAN+rVV10 single point with electric field gradients (54 atoms, 90 k-points): 17 s on 16 vCPUs (AMD EPYC).", "r²SCAN+rVV10 single point (54 atoms, 90 k-points): 28 s on 16 vCPUs (Intel Xeon).", "Together these used 12 vCPU-minutes."]}}